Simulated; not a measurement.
{"formula": "Zr2CuGa3", "space_group": "Cm", "property": "plasma frequency and Fermi velocity", "method": {"name": "r²SCAN", "program": "The DFT code and BoltzTraP2 26.3.1", "known_error": "In our tests on 28 metals, its plasma frequencies missed the measured ones by 13% in the median and were mostly too high, most of all in the magnets Fe and FeSn, at 1.7 and 2.6 times the measured."}, "notes": ["BoltzTraP2 interpolated the bands from 1469 irreducible k-points. The sums over the Fermi surface are at 300 K, without spin–orbit coupling. The plasma frequency is Drude's, unscreened. All electrons are taken to have one mean free path λ, which isn't calculated. Correlations that make electrons heavier are left out."], "values": {"plasma_frequency_eV": 3.28, "rms_fermi_velocity_1e5_m_per_s": 4.58, "resistivity_times_mean_free_path_1e-16_ohm_m2": 21.5, "lowest_plasma_frequency_eV": 2.59, "highest_plasma_frequency_eV": 3.97, "resistivity_times_mean_free_path_along_best_axis_1e-16_ohm_m2": 14.9, "resistivity_times_mean_free_path_along_worst_axis_1e-16_ohm_m2": 31.3}, "structure": {"cell": {"a": 9.916, "b": 4.118, "c": 6.592, "beta": 131.47}, "sites": [["Zr", "2a", 0, 0, 0], ["Zr", "2a", 0.0876, 0, 0.5922], ["Cu", "2a", 0.3758, 0, 0.1896], ["Ga", "2a", 0.3819, 0, 0.5937], ["Ga", "2a", 0.6913, 0, 0.4129], ["Ga", "2a", 0.7156, 0, 0.0073]], "relaxed_in": "r²SCAN", "starting_structure": "a calculated one from the Materials Project"}, "ground_state": {"method": "r²SCAN", "program": "dft", "energy_above_hull_meV_per_atom": 0, "magnetic_order": "none"}, "notes_on_the_results": {"notes": ["The plasma frequency is 3.97 eV along c, 3.12 normal to the bc plane and 2.59 along b, with a root mean square of 3.28. On their own k-mesh, these sums have 0.33 states per eV and atom at the Fermi level.", "The resistivity times λ is 14.9 × 10⁻¹⁶ Ω m² at 2° from c, 24.7 at 2° from the normal to the bc plane and 31.3 along b, with a harmonic mean of 21.5."]}, "run_times": {"this_property": ["r²SCAN single point with band energies (6 atoms, 480 k-points, bands at 205 k-points): 28 s on 4 vCPUs (AMD EPYC).", "r²SCAN single point with band energies, 4 runs (6 atoms, 480 k-points): from 16 s (bands at 320 k-points) to 41 s (bands at 621 k-points) on 16 vCPUs (AMD EPYC), summing to 1.8 min.", "BoltzTraP2, band interpolation and Boltzmann transport, 3 runs (6 atoms): from 6 s (4 bands, 205 irreducible k-points) to 16 s (5 bands, 1,469 irreducible k-points) on 4 vCPUs (AMD EPYC), summing to 28 s.", "Together these used 33 vCPU-minutes."]}}